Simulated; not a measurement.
{"material": "amorphous SiO₂/largely crystalline HfO₂ with an oxide layer of 75% Sr and 25% In", "family": "dipole layers between amorphous silica and largely crystalline hafnia", "design": {"dopant": "Sr", "codopant": "In", "share": 25}, "added_cations_1e14_per_cm2": {"In": 1.81, "Sr": 5.44}, "method": "Learned potentials made this structure. NEP89 quenched the two films, and PET-MAD relaxed them, and then, with every mass set to 25 u, melted the middle of the stack at 5000 K, held it at 3200 K for 4.5 ps, cooled it to 1400 K in 9 ps and then to 100 K, and relaxed it. r²SCAN at 500 eV (PAW, Γ point, dipole correction) then relaxed it for up to 12 steps, towards 0.12 eV/Å. Atoms tagged 0 stayed where the potentials put them, and those tagged 2 moved as one body. The undoped stacks' and crystalline oxides' values were calculated beforehand in the DFT code, with the same PAW files. A threshold shift is the vacuum step of a blank, which is the same stack with a layer of HfO₂, less this stack's.", "check_against_measurements": "This method missed its check: for six elements, differences between mean shifts were 0.32 V off, where 0.25 was allowed and predicting no change gives 0.44. That supports a large change's direction, and not its size. The other quantities are unchecked. No measured shift was compared for In. Measured with Sr alone, in other stacks: the most negative of five caps of unknown dose (Kirsch et al., Applied Physics Letters, 2008), whose shifts were 0.25 to 0.6 V in size (Sivasubramani et al., VLSI Symposium 2007).", "limits": "There is no silicon channel, gate metal or fixed charge, and the layer was put at the interface by hand. The potentials have no explicit long-range electrostatics. PET-MAD's energies favour large dipoles more than r²SCAN's do, so it probably exaggerates differences between layers. The slab's free faces can set its gap. The melt's height is fixed by an assumed volume for each oxide, which the added thickness mostly repeats.", "note": "This is one small glass. Its step scatters from glass to glass by 0.6 to 1.2 V, depending on the layer, so only the mean of many is a prediction. A state's shares are as the DFT code divides it among the atoms, and another division would give other shares.", "zero_of_the_shifts": "The blank only adds HfO₂ to HfO₂, which should shift nothing, yet its vacuum step lies 0.26 ± 0.05 V from that of the stack with no layer, for an unknown cause. So the zero of these shifts is unsure by about that much, and those from the blank were mostly more negative than the measured ones.", "threshold_shift_of_all_cells_V": {"mean": -1.067, "standard_error": 0.08, "cells": 127, "mean_from_the_stack_with_no_layer": -0.805}, "r2SCAN": {"vacuum_step_hafnia_less_silica_eV": 0.53, "slab_gap_eV": 2.847, "highest_filled_state_shares": {"Si": 0.0, "O": 0.95, "Hf": 0.05, "Sr": 0.0, "In": 0.0}, "lowest_empty_state_shares": {"Si": 0.08, "O": 0.63, "Hf": 0.07, "Sr": 0.08, "In": 0.13}, "threshold_shift_V": -2.552, "largest_force_left_eV_per_angstrom": 0.098, "dopants": {"In": {"effective_coordination_number": 5.26, "oxygen_bond_angstrom": 2.166, "share_of_its_oxygens_on_Si": 0.55, "share_of_its_oxygens_on_Hf": 0.64}, "Sr": {"effective_coordination_number": 5.43, "oxygen_bond_angstrom": 2.582, "share_of_its_oxygens_on_Si": 0.65, "share_of_its_oxygens_on_Hf": 0.48}}, "Si_O_Si_bridges": 42, "oxygens_on_one_Si": 13, "O_O_bonds": 0}, "structure_from_the_learned_potentials": {"cell_angstrom": [10.5, 10.5, 29.0], "elements": "Si O Si O Si O Si Si O O O Si O Si O O O Si O O O O Si O Si O O O O Si O O O O O O Si Si Si Si Si O O O O O Si O O O O O O O O O Si O O O Si Si O O O Si O Si O O Si Si O O Hf Hf O O Hf O Hf O O O O Hf Hf O Hf O Hf O O Hf O O O O O Hf O Hf O O O O Hf O O O O Hf O O Hf O O Hf Hf O O Hf O Hf Hf O Hf O O O Hf O O O Hf O O O O O O Hf Hf O O O Sr O Sr O O In Sr O Sr Sr Sr In O O O", "tags": "01010000111111011111110110011001001011101000011110000010000101001101001012122112212112211222111221112121111122121111221112221212122122122212122211111111111111111", "positions_angstrom": [[3.743, 9.258, 7.206], [2.577, 3.876, 13.003], [0.996, 9.025, 6.365], [4.452, 0.865, 10.571], [5.669, 6.847, 7.372], [3.729, 0.395, 7.42], [1.188, 6.043, 6.045], [9.689, 3.949, 5.814], [6.103, 5.445, 16.581], [1.051, 8.58, 12.982], [7.174, 5.329, 10.445], [8.723, 1.323, 9.27], [8.978, 2.667, 10.155], [10.062, 3.657, 10.896], [6.398, 7.084, 8.797], [8.352, 5.162, 18.387], [1.22, 5.644, 14.543], [7.738, 3.55, 14.083], [0.389, 4.423, 9.69], [8.62, 0.086, 10.301], [3.72, 5.288, 14.858], [0.653, 2.612, 11.602], [3.985, 4.706, 6.167], [7.545, 7.996, 17.38], [2.233, 2.778, 11.867], [5.349, 4.508, 5.241], [6.988, 3.467, 7.075], [9.687, 4.798, 11.883], [2.634, 1.253, 12.355], [10.188, 5.199, 8.48], [9.614, 4.097, 7.441], [4.617, 8.128, 16.649], [8.946, 6.193, 8.764], [3.477, 3.138, 6.405], [2.059, 7.656, 10.526], [4.702, 2.614, 8.487], [2.554, 5.375, 13.742], [9.061, 9.149, 10.89], [4.524, 2.406, 10.068], [4.295, 1.884, 7.102], [6.474, 4.402, 11.571], [2.595, 9.152, 6.057], [4.532, 5.652, 7.417], [8.241, 4.316, 5.108], [0.747, 9.041, 7.975], [3.11, 3.154, 10.536], [2.267, 8.066, 12.142], [8.041, 7.89, 10.601], [10.49, 8.802, 10.301], [8.18, 1.117, 6.07], [0.695, 7.567, 5.698], [9.844, 1.242, 8.08], [0.072, 10.287, 5.876], [0.232, 5.026, 5.228], [2.02, 10.341, 10.157], [2.716, 5.594, 5.642], [6.854, 4.629, 5.923], [5.634, 1.477, 6.29], [7.288, 1.22, 8.481], [5.669, 3.272, 10.737], [9.772, 1.103, 6.428], [5.074, 8.946, 15.295], [5.046, 8.304, 6.87], [3.22, 8.6, 8.599], [5.447, 5.368, 12.357], [7.7, 6.624, 9.674], [6.85, 6.189, 6.433], [1.533, 8.903, 9.443], [0.929, 5.877, 7.656], [10.278, 2.436, 5.63], [3.175, 0.106, 11.253], [7.044, 1.832, 6.985], [1.591, 1.322, 16.342], [3.071, 3.05, 21.879], [9.775, 8.737, 16.634], [1.822, 6.542, 23.465], [5.925, 4.797, 23.889], [5.86, 6.47, 19.008], [8.594, 10.101, 19.723], [0.675, 4.793, 23.892], [1.822, 3.044, 23.465], [3.396, 4.479, 17.839], [8.32, 3.044, 21.879], [4.335, 1.274, 20.284], [9.608, 2.729, 17.808], [9.734, 8.292, 22.361], [7.072, 3.045, 23.466], [9.617, 10.234, 17.926], [2.446, 4.257, 19.655], [0.678, 8.293, 23.885], [4.484, 8.296, 22.361], [5.599, 10.046, 22.076], [6.546, 3.352, 19.499], [5.391, 4.651, 18.47], [4.394, 10.383, 18.057], [0.677, 1.295, 23.888], [8.319, 6.548, 21.879], [5.403, 2.505, 17.367], [8.051, 5.105, 14.673], [3.235, 10.136, 19.816], [3.118, 4.798, 23.837], [5.665, 8.282, 18.444], [0.348, 6.541, 22.076], [1.311, 5.844, 19.123], [6.648, 9.75, 19.399], [8.72, 7.565, 15.109], [0.557, 1.41, 18.13], [9.534, 8.25, 20.075], [0.35, 3.045, 22.075], [3.069, 10.044, 21.877], [4.234, 8.47, 20.013], [9.735, 4.793, 22.362], [1.689, 10.123, 18.634], [7.707, 1.306, 18.792], [7.736, 9.016, 14.243], [1.814, 2.477, 19.162], [8.369, 1.298, 23.837], [1.821, 10.043, 23.462], [5.738, 1.346, 18.884], [9.726, 1.304, 20.192], [1.161, 8.684, 16.186], [9.735, 1.295, 22.361], [5.927, 1.295, 23.891], [7.071, 6.546, 23.464], [8.558, 3.143, 19.517], [3.119, 8.295, 23.836], [9.881, 6.331, 19.358], [3.119, 1.296, 23.83], [4.288, 4.647, 20.217], [8.366, 4.796, 23.834], [4.484, 4.796, 22.362], [9.824, 4.568, 20.307], [8.37, 8.295, 23.837], [8.319, 10.046, 21.88], [7.972, 6.146, 16.695], [5.598, 3.045, 22.077], [3.07, 6.545, 21.879], [5.928, 8.298, 23.888], [9.07, 10.116, 15.223], [0.346, 10.044, 22.075], [7.507, 3.62, 12.474], [4.487, 1.295, 22.36], [7.073, 10.045, 23.466], [5.598, 6.547, 22.074], [8.83, 2.428, 14.397], [8.803, 9.293, 12.528], [0.166, 0.578, 13.703], [3.776, 9.808, 14.887], [7.763, 1.509, 16.307], [9.999, 6.826, 17.354], [6.347, 10.02, 15.357], [5.743, 5.549, 14.477], [9.963, 6.554, 13.266], [2.853, 6.559, 12.599], [3.818, 2.864, 15.733], [3.888, 6.096, 10.204], [2.078, 6.412, 16.779], [2.681, 10.032, 16.644], [5.881, 7.834, 14.308], [6.221, 3.307, 14.683], [3.492, 9.2, 12.005]]}, "structure_after_r2SCAN": {"cell_angstrom": [10.5, 10.5, 29.0], "elements": "Si O Si O Si O Si Si O O O Si O Si O O O Si O O O O Si O Si O O O O Si O O O O O O Si Si Si Si Si O O O O O Si O O O O O O O O O Si O O O Si Si O O O Si O Si O O Si Si O O Hf Hf O O Hf O Hf O O O O Hf Hf O Hf O Hf O O Hf O O O O O Hf O Hf O O O O Hf O O O O Hf O O Hf O O Hf Hf O O Hf O Hf Hf O Hf O O O Hf O O O Hf O O O O O O Hf Hf O O O Sr O Sr O O In Sr O Sr Sr Sr In O O O", "tags": "01010000111111011111110110011001001011101000011110000010000101001101001012122112212112211222111221112121111122121111221112221212122122122212122211111111111111111", "positions_angstrom": [[3.743, 9.258, 7.206], [2.639, 3.904, 12.964], [0.996, 9.025, 6.365], [4.49, 0.865, 10.558], [5.669, 6.847, 7.372], [3.729, 0.395, 7.42], [1.188, 6.043, 6.045], [9.689, 3.949, 5.814], [6.337, 5.385, 16.599], [1.164, 8.612, 13.004], [7.154, 5.349, 10.463], [8.731, 1.309, 9.275], [8.998, 2.649, 10.152], [10.079, 3.655, 10.884], [6.398, 7.084, 8.797], [8.592, 5.081, 18.384], [1.364, 5.63, 14.573], [7.918, 3.509, 14.064], [0.4, 4.404, 9.665], [8.676, 0.052, 10.274], [3.875, 5.223, 14.854], [0.695, 2.654, 11.594], [3.985, 4.706, 6.167], [7.78, 7.93, 17.374], [2.273, 2.796, 11.855], [5.349, 4.508, 5.241], [6.988, 3.467, 7.075], [9.667, 4.829, 11.819], [2.665, 1.264, 12.335], [10.188, 5.199, 8.48], [9.614, 4.097, 7.441], [4.806, 8.05, 16.667], [8.946, 6.193, 8.764], [3.477, 3.138, 6.405], [2.144, 7.649, 10.553], [4.702, 2.614, 8.487], [2.694, 5.365, 13.766], [9.118, 9.123, 10.888], [4.56, 2.407, 10.07], [4.295, 1.884, 7.102], [6.553, 4.347, 11.596], [2.595, 9.152, 6.057], [4.532, 5.652, 7.417], [8.241, 4.316, 5.108], [0.747, 9.041, 7.975], [3.157, 3.16, 10.528], [2.369, 8.081, 12.161], [8.06, 7.904, 10.56], [10.539, 8.742, 10.294], [8.18, 1.117, 6.07], [0.695, 7.567, 5.698], [9.844, 1.242, 8.08], [0.072, 10.287, 5.876], [0.232, 5.026, 5.228], [2.048, 10.326, 10.161], [2.716, 5.594, 5.642], [6.854, 4.629, 5.923], [5.634, 1.477, 6.29], [7.288, 1.22, 8.481], [5.724, 3.266, 10.714], [9.772, 1.103, 6.428], [5.255, 8.87, 15.312], [5.046, 8.304, 6.87], [3.22, 8.6, 8.599], [5.539, 5.289, 12.422], [7.707, 6.624, 9.678], [6.85, 6.189, 6.433], [1.572, 8.878, 9.449], [0.929, 5.877, 7.656], [10.278, 2.436, 5.63], [3.212, 0.109, 11.244], [7.044, 1.832, 6.985], [1.76, 1.242, 16.309], [3.344, 2.966, 21.881], [9.977, 8.674, 16.64], [2.095, 6.458, 23.467], [6.198, 4.713, 23.891], [6.139, 6.416, 19.028], [8.845, 10.02, 19.74], [0.949, 4.709, 23.894], [2.096, 2.961, 23.467], [3.648, 4.451, 17.851], [8.593, 2.96, 21.881], [4.594, 1.189, 20.287], [9.847, 2.654, 17.797], [10.007, 8.208, 22.363], [7.345, 2.961, 23.468], [9.86, 10.154, 17.936], [2.689, 4.22, 19.666], [0.951, 8.209, 23.888], [4.758, 8.213, 22.363], [5.872, 9.962, 22.078], [6.807, 3.282, 19.519], [5.654, 4.595, 18.52], [4.637, 10.324, 18.05], [0.95, 1.211, 23.89], [8.592, 6.464, 21.881], [5.666, 2.448, 17.386], [8.234, 5.067, 14.615], [3.491, 10.059, 19.829], [3.392, 4.714, 23.839], [5.907, 8.214, 18.447], [0.621, 6.457, 22.078], [1.56, 5.811, 19.118], [6.907, 9.666, 19.394], [8.915, 7.516, 15.106], [0.774, 1.341, 18.175], [9.795, 8.179, 20.076], [0.623, 2.961, 22.077], [3.342, 9.96, 21.88], [4.49, 8.397, 19.996], [10.008, 4.709, 22.364], [1.943, 10.075, 18.641], [7.964, 1.236, 18.824], [7.908, 8.97, 14.277], [2.078, 2.45, 19.106], [8.642, 1.214, 23.839], [2.094, 9.959, 23.464], [5.992, 1.271, 18.896], [10.02, 1.224, 20.169], [1.359, 8.646, 16.18], [10.008, 1.211, 22.363], [6.2, 1.211, 23.893], [7.344, 6.462, 23.466], [8.811, 3.076, 19.533], [3.392, 8.211, 23.838], [10.123, 6.259, 19.376], [3.392, 1.213, 23.832], [4.54, 4.572, 20.218], [8.639, 4.712, 23.836], [4.758, 4.712, 22.364], [10.106, 4.484, 20.297], [8.643, 8.212, 23.839], [8.592, 9.962, 21.882], [8.21, 6.081, 16.702], [5.872, 2.961, 22.079], [3.343, 6.461, 21.881], [6.201, 8.214, 23.89], [9.237, 10.072, 15.25], [0.619, 9.96, 22.077], [7.591, 3.521, 12.454], [4.76, 1.211, 22.362], [7.346, 9.961, 23.468], [5.871, 6.463, 22.076], [9.046, 2.417, 14.366], [8.883, 9.214, 12.515], [0.454, 0.631, 13.968], [3.951, 9.706, 14.877], [7.97, 1.501, 16.319], [10.222, 6.77, 17.367], [6.515, 9.952, 15.4], [5.922, 5.492, 14.535], [10.125, 6.526, 13.261], [2.974, 6.581, 12.639], [3.977, 2.845, 15.886], [4.069, 6.098, 10.367], [2.288, 6.37, 16.807], [2.893, 9.969, 16.656], [6.065, 7.767, 14.325], [6.434, 3.249, 14.72], [3.587, 9.215, 11.984]]}, "run_times": ["melt and quench of 2 cells with the learned potential PET-MAD, 64 runs (161 atoms): 3,834 to 8,552 s each on 4 vCPUs (AMD EPYC).", "r²SCAN relaxation, 128 runs (161 atoms): 103 to 1,333 s each on 16 vCPUs (AMD EPYC, Intel Xeon).", "HSE06 single point, 4 runs (161 atoms): 414 to 574 s each on 16 vCPUs (AMD EPYC)."]}